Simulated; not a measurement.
{"formula": "SrBi2O4", "space_group": "R-3m", "property": "dielectric response", "method": {"name": "r²SCAN perturbation theory for the field, and r²SCAN+rVV10 finite displacements for the vibrations, at 0 K", "program": "dft", "known_error": "In our tests of r²SCAN on salts of Pb or Bi, without spin–orbit coupling, the static permittivity was typically 17% from the measured one and up to 68% (12 crystals), and no electronic permittivity under 10 was compared with a measurement."}, "notes": ["The indices and the reflectance, at normal incidence, hold well below the gap and above the vibrations, and the polarisability is by Clausius and Mossotti's relation. A single permittivity is a mean over directions, and the single index and the reflectance follow from the mean electronic permittivity. The principal indices are listed lowest first, and the birefringence is their spread.", "Tensors have x along a and y in the plane of a and b, and a Born tensor is that of the atom at its site's listed position, with a row for each direction of the field. An element's sites are numbered in the structure's order.", "The listed frequencies are harmonic, at Γ and transverse, with each degenerate set given once. Stability away from Γ wasn't calculated.", "The remaining notes are on the crystal's structure and ground state.", "Without spin–orbit coupling, a wide gap in r²SCAN+rVV10 of an oxide of Bi is typically within about 10% of the measured edge of absorption."], "values": {"static_permittivity": 10.4, "electronic_permittivity": 4.51, "ionic_permittivity": 5.9, "refractive_index": 2.12, "principal_refractive_indices": [1.97, 2.197, 2.197], "birefringence": 0.227, "reflectance_below_the_gap": 0.129, "electronic_polarisability_Å3_per_formula_unit": 17.2, "static_permittivity_tensor": [[11.1, 0, 0], [0, 11.1, 0], [0, 0, 9.05]], "electronic_permittivity_tensor": [[4.83, 0, 0], [0, 4.83, 0], [0, 0, 3.88]], "born_charges_e": [{"site": "Sr", "mean": 2.51, "tensor": [[2.4, 0, 0], [0, 2.4, 0], [0, 0, 2.72]]}, {"site": "Bi", "mean": 3.13, "tensor": [[3.42, 0, 0], [0, 3.42, 0], [0, 0, 2.54]]}, {"site": "O1", "mean": -2.46, "tensor": [[-3.13, 0, 0], [0, -3.13, 0], [0, 0, -1.1]]}, {"site": "O2", "mean": -1.92, "tensor": [[-1.49, 0, 0], [0, -1.49, 0], [0, 0, -2.8]]}], "infrared_active_frequencies_cm-1": [96, 131, 242, 273, 345, 617], "permittivity_that_each_adds": [0.01, 1.27, 0.12, 1.89, 2.28, 0.34], "other_optical_frequencies_cm-1": [43, 74, 223, 292, 343, 696], "highest_polar_longitudinal_frequency_cm-1": 696}, "structure": {"cell": {"a": 3.966, "c": 29.43}, "sites": [["Sr", "3a", 0, 0, 0], ["Bi", "6c", 0, 0, 0.2275], ["O", "6c", 0, 0, 0.1041], ["O", "6c", 0, 0, 0.2957]], "relaxed_in": "r²SCAN+rVV10", "starting_structure": "a calculated one from the Alexandria database"}, "ground_state": {"method": "r²SCAN+rVV10", "program": "dft", "energy_above_hull_meV_per_atom": 72, "magnetic_order": "none"}, "notes_on_the_results": {"notes": ["Of the 5.90 that the ions add to the mean permittivity, 2.28 comes from the vibration at 345 cm⁻¹ (kinetic energy 95% O), 1.89 from that at 273 cm⁻¹ (86% O and 12% Sr) and 1.27 from that at 131 cm⁻¹ (65% Sr and 31% O). The polar vibrations' mean frequency, weighted by what each adds and taken over inverse squares, is 221 cm⁻¹.", "The lowest optical vibration's kinetic energy is 93% Bi, and the highest one's 94% O.", "The structure's symmetry forbids piezoelectricity.", "The remaining notes are on the crystal's structure and ground state.", "The crystal lies 72 meV per atom above another structure of this formula, one from the Materials Project in space group C2/m."]}, "run_times": {"this_property": ["r²SCAN+rVV10 finite-difference Γ-point phonons with their ground state (7 atoms, 121 k-points): 16 s on 16 vCPUs (AMD EPYC).", "r²SCAN DFPT permittivity and Born charges with their ground state (7 atoms, 121 k-points, further k-points of its own for the field's response): 16 s on 4 vCPUs (AMD EPYC).", "Together these used 5.3 vCPU-minutes."]}}